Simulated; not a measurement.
{"formula": "Ti2GaC0.75N0.25", "space_group": "P6_3/mmc", "property": "random alloy", "of": {"alloy": "Ti2GaC1-xNx", "x": 0.25}, "method": {"name": "r²SCAN on a special quasirandom cell of 64 atoms, at 0 K and without the entropy of mixing", "program": "The DFT code, and icet 4.0 for the arrangement", "known_error": "We have no test on such alloys, and in our tests on eight alloys of two metals, the mixing energy missed the measured or fitted one by 17 meV per atom on average, and by 48 in Cu–Au."}, "notes": ["Neither end member was found to have moments, and the cell was calculated without spin.", "The cell holds only 4 N atoms, so it is a rough stand-in for a random alloy.", "The distances are means over each shared site's 6 nearest atoms.", "Our list of phases has no other structure of this formula, so none was compared."], "values": {"mixing_energy_meV_per_atom": -12.0, "interaction_parameter_eV_per_shared_site": -0.257, "formation_energy_eV_per_atom": -0.983, "density_g_per_cm3": 5.5, "volume_Å3_per_atom": 13.42, "volume_above_vegards_law_percent": 0.0, "mean_nearest_neighbour_distances_Å": {"Ti–C": 2.1, "Ti–N": 2.09}}, "structure": {"cell": {"a": 3.056, "c": 13.277}, "sites": [["Ti", "4f", "1/3", "2/3", 0.5856], ["Ga", "2c", "1/3", "2/3", 0.25], [{"C": 0.75, "N": 0.25}, "2a", 0, 0, 0]], "relaxed_in": "r²SCAN", "starting_structure": "one between the relaxed Ti2GaC and Ti2GaN, both begun in the structure of Ti2GaC, which is a calculated one from the Materials Project"}, "ground_state": {"method": "r²SCAN", "program": "dft", "energy_above_hull_meV_per_atom": 0}, "notes_on_the_results": {"notes": ["The mixing energy takes the end members on the cell's own k-points, and would be −12.0 meV per atom with them on their usual meshes. In our tests on small cells of metals, the k-points left errors of up to 4 meV per atom in the mixing energy.", "The structure is the supercell's average, in Ti2GaC's symmetry, and the atoms lie up to 0.03 Å from its sites. A learned potential took the relaxation's first steps, and DFT finished it.", "The formation energy is relative to ω-Ti (lower in r²SCAN than its usual form), α-Ga, graphite and N₂ molecules."]}, "run_times": {"this_property": ["r²SCAN single point, 12 runs (8 atoms): from 5 s (432 k-points, light settings) to 40 s (960 k-points) on 4 vCPUs, summing to 2.7 min.", "r²SCAN single point (64 atoms, 120 k-points): 3.2 min on 16 vCPUs (AMD EPYC).", "r²SCAN relaxation, 2 runs (8 atoms, 432 k-points, 6 steps): 10 to 17 s each on 4 vCPUs.", "r²SCAN relaxation, 2 runs (4 steps): 7 s (8 atoms, 1,156 k-points) and 2.9 min (64 atoms, 60 k-points) on 16 vCPUs (AMD EPYC).", "r²SCAN single point with band energies, 2 runs (8 atoms, 507 k-points): 13 s (bands at 164 k-points) and 13 s (bands at 174 k-points) on 4 vCPUs.", "The learned potential PET-MAD, first guess at the structure, which DFT may not use (8 atoms): 14 s on 4 vCPUs (AMD EPYC).", "The learned potential PET-MAD, relaxations of the shaken end members, with the choice of their supercell (64 atoms): 40 s on 4 vCPUs (AMD EPYC).", "icet and the learned potential PET-MAD, search for a special quasirandom structure, and its relaxation to start DFT from (64 atoms): 43 s on 4 vCPUs (AMD EPYC).", "Together these used 2.0 vCPU-hours.", "Its runs, timed or not, include those on its pure end members."]}}